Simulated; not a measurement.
{"formula": "KAsBr4", "space_group": "C2/c", "property": "effective masses", "method": {"name": "r²SCAN+rVV10 without spin–orbit coupling or phonons, as the bare bands' conductivity masses, averaged over each edge's carriers at 300 K", "program": "The DFT code and BoltzTraP2 26.3.1", "known_error": "In our tests against HSE06 with spin–orbit coupling, r²SCAN's mean masses were 8% off for the electrons of 12 semiconductors and 13% off for the holes of nine, which were mostly too light."}, "notes": ["A carrier's mass is the harmonic mean over directions.", "The distance to the next band is the least at one k-point, among the states within 0.1 eV of the edge.", "Coordinates of k are in the reciprocal axes of the conventional cell.", "The remaining notes are on the crystal's structure and ground state.", "The gap of a halide in r²SCAN+rVV10 is typically 25 to 35% too narrow, by our tests."], "caution": "The crystal's structure or ground state is in some doubt; see the notes after the results.", "structure": {"cell": {"a": 9.183, "b": 14.693, "c": 6.763, "beta": 122.26}, "sites": [["K", "4e", 0, 0.1131, 0.25], ["As", "4e", 0, 0.5845, 0.25], ["Br", "8f", 0.1539, 0.2994, 0.6775], ["Br", "8f", 0.2325, 0.4438, 0.2027]], "relaxed_in": "r²SCAN+rVV10", "starting_structure": "a calculated one from the Alexandria database"}, "values": {"electron_mass_mₑ": 1.5, "electron_masses_by_direction_mₑ": {"at 3° from c": 1.2, "along b": 1.4, "at 3° from the normal to the bc plane": 2.2}, "electron_density_of_states_mass_mₑ": 2.5, "effective_density_of_conduction_states_at_300_K_per_cm3": 9.7e+19, "conduction_bottom_at": "near k = (0.18, 1, 0.12)", "distance_to_the_next_conduction_band_eV": 0.09, "hole_mass_mₑ": 2.0, "hole_masses_by_direction_mₑ": {"along b": 1.5, "at 17° from c": 1.7, "at 17° from the normal to the bc plane": 4.1}, "hole_density_of_states_mass_mₑ": 2.9, "effective_density_of_valence_states_at_300_K_per_cm3": 1.2e+20, "valence_top_at": "near k = (0.18, 1, 0.12)", "distance_to_the_next_valence_band_eV": 0.24}, "ground_state": {"method": "r²SCAN+rVV10", "program": "dft", "energy_above_hull_meV_per_atom": 33, "magnetic_order": "none"}, "notes_on_the_results": {"notes": ["The remaining notes are on the crystal's structure and ground state.", "The crystal's strongest bonds, judged by their lengths, formed layers before its relaxation, and now form a three-dimensional network."]}, "run_times": {"this_property": ["r²SCAN+rVV10 single point with band energies, 6 runs (12 atoms, 36 k-points): from 8 s (bands at 40 k-points) to 28 s (bands at 246 k-points) on 16 vCPUs, summing to 94 s.", "r²SCAN+rVV10 single point with band energies (12 atoms, 36 k-points, bands at 2 k-points): 15 s on 4 vCPUs (Intel Xeon).", "BoltzTraP2, band interpolation and Boltzmann transport (12 atoms, 7 bands, 570 irreducible k-points): 24 s on 4 vCPUs (AMD EPYC).", "Together these used 28 vCPU-minutes."]}}